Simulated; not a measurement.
{"formula": "KSmP2S7", "space_group": "P2_1/c", "property": "effective masses", "method": {"name": "r²SCAN without spin–orbit coupling or phonons, as the bare bands' conductivity masses, averaged over each edge's carriers at 300 K", "program": "Our DFT code and BoltzTraP2 26.3.1"}, "notes": ["A carrier's mass is the harmonic mean over directions.", "The distance to the next band is the least at one k-point, among the states within 0.1 eV of the edge.", "Real 4f levels, which are left out, can lie within the gap, and then take the place of a band edge.", "Spin–orbit coupling splits a degenerate valence top, and can make the holes' density-of-states mass lighter.", "Coordinates of k are in the reciprocal axes of the conventional cell.", "The remaining notes are on the crystal's structure and ground state.", "Sm is calculated as trivalent, with its 4f electrons held in the core, so their moment and levels are left out. Its PAW file is pslibrary's, regenerated with an added f projector that was set by agreement with VASP.", "Sm's empty 4f level may really lie below the conduction band, and narrow the gap.", "The gap in r²SCAN is usually too narrow, unless a real 4f level lies inside it."], "caution": "Some of these results are doubtful; see the notes after them.", "structure": {"cell": {"a": 9.716, "b": 12.418, "c": 9.049, "beta": 90.19}, "sites": [["K", "4e", 0.1058, 0.192, 0.1301], ["Sm", "4e", 0.3581, 0.6427, 0.6075], ["P", "4e", 0.2248, 0.6031, 0.9776], ["P", "4e", 0.3162, 0.0353, 0.8025], ["S", "4e", 0.1286, 0.7083, 0.1117], ["S", "4e", 0.1317, 0.5562, 0.7904], ["S", "4e", 0.1668, 0.5264, 0.4307], ["S", "4e", 0.2522, 0.0509, 0.5788], ["S", "4e", 0.3507, 0.1921, 0.8531], ["S", "4e", 0.409, 0.6707, 0.9257], ["S", "4e", 0.4871, 0.5576, 0.3212]], "relaxed_in": "r²SCAN", "starting_structure": "a measured one from the Crystallography Open Database"}, "values": {"electron_mass_mₑ": 4.0, "electron_masses_by_direction_mₑ": {"at 3° from the normal to the ab plane": 2.9, "along b": 3.6, "at 3° from a": 7.7}, "electron_density_of_states_mass_mₑ": 6.4, "effective_density_of_conduction_states_at_300_K_per_cm3": 4e+20, "conduction_bottom_at": "Γ", "distance_to_the_next_conduction_band_eV": 0.0, "hole_mass_mₑ": 3.8, "hole_masses_by_direction_mₑ": {"along c": 2.2, "along b": 3.6, "along a": 15}, "hole_density_of_states_mass_mₑ": 5.8, "effective_density_of_valence_states_at_300_K_per_cm3": 3.5e+20, "valence_top_at": "zone-boundary point k = (0, 0.5, 0)", "distance_to_the_next_valence_band_eV": 0.0}, "ground_state": {"method": "r²SCAN", "program": "our DFT code", "energy_above_hull_meV_per_atom": 0, "magnetic_order_without_4f_moments": "none"}, "notes_on_the_results": {"notes": ["Two bands meet at the valence top, to within 5 meV."], "on_the_method": {"known_error": "We have no test on bands as narrow as its electrons' and holes', whose masses depend strongly on the functional, and whose real carriers often hop as small polarons."}}, "run_times": {"this_property": ["Our DFT code, r²SCAN single point with band energies, 7 runs (44 atoms, 12 k-points): from 13 s (bands at 2 k-points) to 2.2 min (bands at 320 k-points) on 16 vCPUs (AMD EPYC), summing to 8.8 min.", "BoltzTraP2, band interpolation and Boltzmann transport (44 atoms, 16 bands, 428 irreducible k-points): 7 s on 4 vCPUs (AMD EPYC).", "Together these used 2.4 vCPU-hours."]}}